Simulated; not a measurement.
{"step": "SiN(C(CH3)(NCH3))(CH3)* → Me-amd* + Si*", "abbreviations": {"Me-amd": "N,N'-dimethylacetamidinate, C4H9N2"}, "face": "Co(0001)", "about": "Part of a network of reactions for the thermal atomic layer deposition of Co on itself. The slab was cut from the crystal at rev-vdW-DF2's lattice (a = 2.478, c = 4.003 Å), and is 6.0 Å thick, with its lowest 50% of atoms held. It's a magnet in rev-vdW-DF2, with up to 1.7 μB on an atom, and the learned potentials that proposed its structures take no spin. In rev-vdW-DF2's tests of this slab with Cl, CO and an adatom, a finer k-mesh than the energies' moved an energy of adsorption by up to 0.02 eV (1.2%), a wider cell (where the site was the same) by 0.01 eV (0.7%), and more held layers by 0.02 eV (0.9%), where the percentages are of those energies' mean size. r²SCAN+rVV10 makes the clean slab a stronger magnet than rev-vdW-DF2 does (1.80 μB an atom against 1.67), and can stand apart on it: counted from CH₄ and H₂, it puts a C atom 0.67 eV higher, against at most 0.13 on the pure metals without spin.", "method": "Plane-wave PAW DFT in our DFT code. rev-vdW-DF2 made the structures and vibrations, from starts that learned potentials proposed, and r²SCAN+rVV10, optB88-vdW and RPBE are single points on those structures. optB88-vdW is close kin to rev-vdW-DF2, so their agreement shows little, and RPBE has no dispersion, so it binds large fragments too weakly. A star marks what is adsorbed. Each fragment is alone in its cell on a clean face, where a film that grows is crowded and rough. Energies are electronic, with no zero-point energy unless they say so. The slab is Co64, with its lowest 32 atoms held, in a cell of 0.85 nm² by 25 Å, with a dipole correction. Its k-mesh is 2×2 shifted for structures and 3×3 shifted for energies, which are extrapolated from a Gaussian smearing of 0.2 eV. Each energy had a search for lower electronic states. rev-vdW-DF2's also tested for a magnet, and the other methods have spin only where it found one. Wavenumbers are with the slab held still, so by the reduced mass the stretch of a bond to one of its atoms is too low, by up to about half where that atom is much the lighter. Reactants and products are each at their lowest found, and apart, from runs that aren't among those timed here. Atoms count as bonded within 1.22 times the sum of their covalent radii plus 0.1 Å, and hollows of different stacking aren't told apart.", "search": "The learned potential PET-MAD began 18 scans and 40 guesses with the bonds half made, and refined the lowest, which it also tried at 24 other places. Another learned potential climbed from 32 copies of the lowest tops. DFT tried 4 of the lowest paths, and a lower one may exist. Moves between sites and conformers are taken to be faster than the step. One calculator jumped between all these structures, which is the likely cause of any warning on its trajectory's energy.", "known_errors": ["Against 15 barriers of small molecules on Ru, Rh, Ir and NiAl, derived from measurements (three are those of functionals that match molecular beams, one of them RPBE), the mean absolute error was 0.41 eV (46% of the mean size) in rev-vdW-DF2, 0.50 (55%) in r²SCAN+rVV10, 0.35 (39%) in optB88-vdW and 0.16 (18%) in RPBE. On average rev-vdW-DF2 put the 7 from the gas 0.56 eV (77%) too low, the 5 splittings on the surface 0.29 eV (31%) too low and the 3 recombinations 0.28 eV (22%) too high. In rev-vdW-DF2, 29 differences between them of over 0.2 eV (0.87 on average) were 58% off, and 86% had the right sign. So rev-vdW-DF2 missed our pass mark (0.2 eV and 25%, with differences under 50% off and 85% right in sign). RPBE met it. Trends between faces are barely tested. No measured case had a halogen, a precursor or a large ligand, or was on Mo or a silicide.", "A random 162 steps were searched again on PET-MAD alone, about three times as hard and from another seed. In rev-vdW-DF2 its top was over 0.1 eV lower (about 14% of a typical barrier) in 24, and that much higher in 11. Only 10 of the lower ones were converged saddles that lead to the products, and those were at most 0.5 eV lower.", "As a test of the program alone, VASP made r²SCAN+rVV10 single points on the same structures for 1099 steps of smaller fragments without spin. Its barriers differed from our DFT code's by a mean 0.004 eV (0.6% of their mean size), and by at most 0.03."], "outcome": "The top is a saddle that was converged on DFT's forces, with a negative curvature along its mode. DFT relaxations from its two sides gave the structures before and after it. Those could stop at 0.05 eV/Å, so either may be a shelf and no true minimum.", "top_above_the_reactants_eV": {"rev-vdW-DF2": 0.22, "r²SCAN+rVV10": 0.56, "optB88-vdW": 0.23, "RPBE": 0.77, "range": "0.55 eV, 124% of their mean size (0.34 eV without RPBE)"}, "reaction_energy_eV": {"rev-vdW-DF2": -0.03, "r²SCAN+rVV10": 0.27, "optB88-vdW": 0.01, "RPBE": 0.6, "range": "0.63 eV, 277% of their mean size (0.30 eV without RPBE)", "signs": "too near zero to tell"}, "rates": {"about": "By transition-state theory, at kT/h over the highest in free energy of the top and the two sides, with no tunnelling, diffusion or count of equivalent paths. Where two fragments meet, a constant is per site, and is to be multiplied by both coverages. The adsorbate's atoms vibrate harmonically on a rigid slab, with imaginary modes and those under 50 cm⁻¹ raised to that, which understates the entropy of what is loosely bound.", "°C": [200, 300, 400], "forward": {"rev-vdW-DF2_zero_point_change_to_the_top_eV": -0.05, "rev-vdW-DF2_prefactor_over_the_top_at_300_°C_per_s": "1.6e+12", "log10_rate_constant_per_s": {"rev-vdW-DF2": [10.3, 10.7, 10.9], "r²SCAN+rVV10": [6.7, 7.7, 8.4], "optB88-vdW": [10.2, 10.6, 10.9], "RPBE": [4.4, 5.8, 6.8], "range": [5.9, 4.9, 4.1], "range_without_RPBE": [3.6, 3.0, 2.5]}}, "backward": {"rev-vdW-DF2_zero_point_change_to_the_top_eV": 0.0, "rev-vdW-DF2_prefactor_over_the_top_at_300_°C_per_s": "3.1e+12", "log10_rate_constant_per_s": {"rev-vdW-DF2": [9.8, 10.3, 10.6], "r²SCAN+rVV10": [9.5, 10.0, 10.4], "optB88-vdW": [10.1, 10.6, 10.9], "RPBE": [10.6, 11.0, 11.2], "range": [1.1, 1.0, 0.8], "range_without_RPBE": [0.6, 0.6, 0.5]}}}, "in_rev-vdW-DF2": {"apart": {"SiN(C(CH3)(NCH3))(CH3)*": "N to 1 Co; Si to 4 Co", "Me-amd*": "N to 2 Co; N to 1 Co", "Si*": "Si to 3 Co"}, "along_the_path": {"before": {"eV_against_the_top_on_the_structures_mesh": -0.16, "parting_N11–Si16_Å": 1.94, "bonded": "N to 1 Co (×2); Si to 3 Co"}, "top": {"eV_against_the_top_on_the_structures_mesh": 0.0, "parting_N11–Si16_Å": 2.63, "bonded": "N to 1 Co (×2); Si to 4 Co"}, "after": {"eV_against_the_top_on_the_structures_mesh": -0.09, "parting_N11–Si16_Å": 3.38, "bonded": "N to 1 Co (×2); Si to 3 Co"}}, "at_the_top": {"bonds_to_the_slab_Å": {"N5–Co(s)": [1.95], "N11–Co(s)": [1.98], "Si16–Co(s)": [2.21, 2.21, 2.57, 2.83]}, "own_bonds_Å": {"C1–N5": 1.47, "N5–C6": 1.33, "C6–C7": 1.51, "C6–N11": 1.35, "N11–C12": 1.47}, "bader_charge_e": -0.07, "bader_charges_e": {"C1": 0.32, "N5": -1.1, "C6": 0.99, "C7": 0.01, "N11": -1.11, "C12": 0.31, "Si16": 0.39}, "work_function_eV": {"clean": 5.21, "with_it": 3.79}, "d_band_centre_of_the_bonded_atoms_when_clean_eV": -1.39, "moment_of_the_cell_μB": {"clean": 106.89, "with_it": 105.29}, "largest_move_of_a_slab_atom_Å": 0.17, "wavenumbers_cm-1": "107i 54 73 96 113 118 186 196 205 225 236 244 285 318 365 437 521 542 607 803 946 999 1018 1065 1076 1094 1120 1127 1339 1351 1368 1395 1404 1418 1420 1426 1436 1460 1469 2869 2886 2921 2942 2942 2962 2968 3021 3064", "structure_Å": "C1 0.00 0.00 2.82; H2 0.77 -0.51 2.22; H3 -0.09 -0.56 3.77; H4 0.37 1.02 3.03; N5 -1.26 0.01 2.07; C6 -2.39 0.23 2.75; C7 -2.36 0.65 4.20; H8 -2.54 -0.21 4.86; H9 -1.39 1.09 4.47; H10 -3.14 1.39 4.40; N11 -3.57 0.06 2.13; C12 -4.79 0.34 2.88; H13 -4.77 -0.09 3.90; H14 -5.65 -0.11 2.35; H15 -4.99 1.43 2.95; Si16 -3.70 -2.55 1.75; Co(s) -1.19 -0.19 0.13; Co(s) -3.70 -0.20 0.17; Co(s) -5.01 -2.37 -0.01; Co(s) -3.69 -4.47 0.04; Co(s) -2.38 -2.38 -0.02"}}, "run_times": ["a search for a fragment's poses with the learned potential PET-MAD (80 atoms): 557 s on 16 vCPUs (AMD EPYC).", "a search for a step's saddles with the learned potential PET-MAD (80 atoms): 647 s on 16 vCPUs (Intel Xeon).", "rev-vdW-DF2 search for a saddle and its ends in our DFT code, with the learned potential PET-MAD choosing the steps, 2 runs (80 atoms): 856 to 1,329 s each on 16 vCPUs (AMD EPYC, Intel Xeon).", "rev-vdW-DF2 relaxation of a slab in our DFT code (64 atoms): 82 s on 16 vCPUs (Intel Xeon).", "rev-vdW-DF2 single point on a slab in our DFT code, with a search for lower electronic states, 3 runs (64 to 80 atoms): 125 to 431 s each on 16 vCPUs (AMD EPYC, Intel Xeon).", "r²SCAN+rVV10 single point on a slab in our DFT code, with a search for lower electronic states, 2 runs (64 to 80 atoms): 301 to 338 s each on 16 vCPUs (AMD EPYC).", "optB88-vdW single point on a slab in our DFT code, with a search for lower electronic states, 2 runs (64 to 80 atoms): 136 to 647 s each on 16 vCPUs (AMD EPYC, Intel Xeon).", "RPBE single point on a slab in our DFT code, with a search for lower electronic states, 2 runs (64 to 80 atoms): 103 to 210 s each on 16 vCPUs (AMD EPYC, Intel Xeon).", "searches for saddles and their ends with a learned potential, and not DFT (80 atoms): 20 s on one shared H100.", "rev-vdW-DF2 force constants of an adsorbate by finite differences in our DFT code, 3 runs (80 atoms): 856 to 1,049 s each on 16 vCPUs (AMD EPYC, Intel Xeon)."]}